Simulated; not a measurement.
{"formula": "CaInSn2", "space_group": "P4/mmm", "property": "Bader charges", "method": {"name": "r²SCAN, with Bader's analysis of the density", "program": "our DFT code", "known_error": "In our tests on over 100 crystals, our DFT code's and VASP's mean charges of an element differed by 0.01 e in the median, and by about 0.3 e at most, in perchlorates, where our DFT code's match a calculation with all the electrons."}, "notes": ["A Bader charge is not an oxidation state: in a salt it's usually smaller, and in an alloy it also counts how the atoms share the space.", "Our own script averages the atoms' charges, and gives any maximum of the density on a bond between two like atoms of a non-metal or metalloid to those atoms.", "Electrons between the atoms, as in an electride, count as an atom's unless the density has a maximum there.", "The values leave out spin–orbit coupling.", "The remaining notes are on the crystal's structure and ground state.", "r²SCAN puts grey tin, the reference for Sn, about 0.1 eV per atom too far below white tin, the metal (against the real difference in Mehl et al., arXiv:2010.07168). So a metal's formation energy can be about 0.1 eV too high for each Sn atom, as our fit to measured intermetallics also finds, with a wide scatter. That changes its energy above the hull only where elemental Sn is a competing phase."], "values": {"mean_charges_e": {"Ca": 1.32, "In": -0.18, "Sn": -0.57}, "mean_basin_volumes_Å3": {"Ca": 14.4, "In": 27.5, "Sn": 31.7}}, "structure": {"cell": {"a": 4.791, "c": 4.589}, "sites": [["Ca", "1a", 0, 0, 0], ["In", "1c", 0.5, 0.5, 0], ["Sn", "2e", 0, 0.5, 0.5]], "relaxed_in": "r²SCAN", "starting_structure": "a calculated one from the Alexandria database"}, "ground_state": {"method": "r²SCAN", "program": "our DFT code", "energy_above_hull_meV_per_atom": 47, "magnetic_order": "none"}, "run_times": {"this_property": ["Our DFT code, r²SCAN single point with Bader charges (4 atoms, 1,960 k-points): 15 s on 4 vCPUs (AMD EPYC)."]}}